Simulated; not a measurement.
{"series": "RhI* → Rh* + I*, on the clean faces of conductors", "what_changes": "the face", "about": "These values are gathered from the members' own records, and the series may have further members that aren't given here. A pair of members is compared in the methods that have both. The methods disagree on it if two put it in opposite orders, each by more than any stated margin, and it's otherwise too close to tell if one is within that margin. Signs are counted likewise. A percentage is null where the mean size is within the margin. Agreement between methods doesn't show that they're right.", "quantities": [{"quantity": "the reaction's energy, in eV", "methods_and_checks": ["Plane-wave PAW DFT. rev-vdW-DF2 made the structures and vibrations, from starts that learned potentials proposed, and r²SCAN+rVV10, optB88-vdW and RPBE are single points on those structures. optB88-vdW is close kin to rev-vdW-DF2, so their agreement shows little, and RPBE has no dispersion, so it binds large fragments too weakly. A star marks what is adsorbed. Each fragment is alone in its cell on a clean face, where a film that grows is crowded and rough. Energies are electronic, with no zero-point energy unless they say so. Against 9 binding energies of H, O and small molecules on Ru, Rh and Ir, derived from measurements, the mean absolute error was 0.33 eV (29% of the mean size) in rev-vdW-DF2, 0.49 (43%) in r²SCAN+rVV10, 0.33 (29%) in optB88-vdW and 0.29 (25%) in RPBE. In rev-vdW-DF2, all of them were too strong. RPBE's error is mostly that of NH₃ and two alkanes, which it binds too weakly or not at all. In rev-vdW-DF2, 7 differences between them of over 0.2 eV (0.61 on average) were 25% off, and 100% had the right sign. So rev-vdW-DF2 missed our pass mark (0.2 eV and 25%, with differences under 50% off and 85% right in sign). Trends between faces are barely tested. No measured case had a halogen, a precursor or a large ligand, or was on Mo or a compound. In all 26 whole reactions that were checked against tabulated enthalpies (of metal halides, carbonyls and RuO₄), all four methods put the way from the gaseous precursor to the film too far uphill, by a mean 1.6 to 1.9 eV a molecule (47% to 57% of the mean size). Their spread doesn't show this error, and how it's shared among the steps is unknown."], "members": [{"member": "MnP-type RhSi(011)", "rev-vdW-DF2": 0.58, "r²SCAN+rVV10": 0.68, "optB88-vdW": 0.59, "RPBE": 0.61}, {"member": "Rh(111)", "rev-vdW-DF2": 0.04, "r²SCAN+rVV10": 0.03, "optB88-vdW": 0.03, "RPBE": 0.04}, {"member": "RhAl(110)", "rev-vdW-DF2": 0.12, "r²SCAN+rVV10": 0.11, "optB88-vdW": 0.1, "RPBE": 0.05}], "agreement": {"margin": 0.05, "all methods but RPBE": {"on_each_member's_sign": {"agree": 2, "disagree": 0, "too_close_to_tell": 1}, "on_each_pair's_order": {"agree": 3, "disagree": 0}}, "all methods": {"on_each_member's_sign": {"agree": 1, "disagree": 0, "too_close_to_tell": 2}, "on_each_pair's_order": {"agree": 2, "disagree": 0, "too_close_to_tell": 1}}, "r²SCAN+rVV10 against rev-vdW-DF2": {"on_each_member's_sign": {"agree": 2, "disagree": 0, "too_close_to_tell": 1}, "on_each_pair's_order": {"agree": 3, "disagree": 0}, "mean_difference": 0.0267, "mean_absolute_difference_as_percent_of_the_mean_size": 16.2, "mean_absolute_difference_in_changes_between_members_as_percent_of_their_mean_size": 20.4}, "optB88-vdW against rev-vdW-DF2": {"on_each_member's_sign": {"agree": 2, "disagree": 0, "too_close_to_tell": 1}, "on_each_pair's_order": {"agree": 3, "disagree": 0}, "mean_difference": -0.00667, "mean_absolute_difference_as_percent_of_the_mean_size": 5.4, "mean_absolute_difference_in_changes_between_members_as_percent_of_their_mean_size": 5.6}, "RPBE against rev-vdW-DF2": {"on_each_member's_sign": {"agree": 1, "disagree": 0, "too_close_to_tell": 2}, "on_each_pair's_order": {"agree": 2, "disagree": 0, "too_close_to_tell": 1}, "mean_difference": -0.0133, "mean_absolute_difference_as_percent_of_the_mean_size": 13.5, "mean_absolute_difference_in_changes_between_members_as_percent_of_their_mean_size": 18.5}}}, {"quantity": "the barrier, as the rise from the reactants to the highest of them, the top and the products, in eV", "methods_and_checks": ["Plane-wave PAW DFT. rev-vdW-DF2 made the structures and vibrations, from starts that learned potentials proposed, and r²SCAN+rVV10, optB88-vdW and RPBE are single points on those structures. optB88-vdW is close kin to rev-vdW-DF2, so their agreement shows little, and RPBE has no dispersion, so it binds large fragments too weakly. A star marks what is adsorbed. Each fragment is alone in its cell on a clean face, where a film that grows is crowded and rough. Energies are electronic, with no zero-point energy unless they say so. Against 15 barriers of small molecules on Ru, Rh, Ir and NiAl, derived from measurements (three are those of functionals that match molecular beams, one of them RPBE), the mean absolute error was 0.41 eV (46% of the mean size) in rev-vdW-DF2, 0.50 (55%) in r²SCAN+rVV10, 0.35 (39%) in optB88-vdW and 0.16 (18%) in RPBE. On average rev-vdW-DF2 put the 7 from the gas 0.56 eV (77%) too low, the 5 splittings on the surface 0.29 eV (31%) too low and the 3 recombinations 0.28 eV (22%) too high. In rev-vdW-DF2, 29 differences between them of over 0.2 eV (0.87 on average) were 58% off, and 86% had the right sign. So rev-vdW-DF2 missed our pass mark (0.2 eV and 25%, with differences under 50% off and 85% right in sign). RPBE met it. Trends between faces are barely tested. No measured case had a halogen, a precursor or a large ligand, or was on Mo or a silicide. In all 26 whole reactions that were checked against tabulated enthalpies (of metal halides, carbonyls and RuO₄), all four methods put the way from the gaseous precursor to the film too far uphill, by a mean 1.6 to 1.9 eV a molecule (47% to 57% of the mean size). Their spread doesn't show this error, and how it's shared among the steps is unknown."], "members": [{"member": "MnP-type RhSi(011)", "rev-vdW-DF2": 0.58, "r²SCAN+rVV10": 0.68, "optB88-vdW": 0.59, "RPBE": 0.61}, {"member": "Rh(111)", "rev-vdW-DF2": 0.17, "r²SCAN+rVV10": 0.17, "optB88-vdW": 0.16, "RPBE": 0.19}, {"member": "RhAl(110)", "rev-vdW-DF2": 0.37, "r²SCAN+rVV10": 0.39, "optB88-vdW": 0.33, "RPBE": 0.31}], "agreement": {"margin": 0.05, "all methods but RPBE": {"on_each_member's_sign": {"agree": 3, "disagree": 0}, "on_each_pair's_order": {"agree": 3, "disagree": 0}}, "all methods": {"on_each_member's_sign": {"agree": 3, "disagree": 0}, "on_each_pair's_order": {"agree": 3, "disagree": 0}}, "r²SCAN+rVV10 against rev-vdW-DF2": {"on_each_member's_sign": {"agree": 3, "disagree": 0}, "on_each_pair's_order": {"agree": 3, "disagree": 0}, "mean_difference": 0.04, "mean_absolute_difference_as_percent_of_the_mean_size": 10.7, "mean_absolute_difference_in_changes_between_members_as_percent_of_their_mean_size": 24.4}, "optB88-vdW against rev-vdW-DF2": {"on_each_member's_sign": {"agree": 3, "disagree": 0}, "on_each_pair's_order": {"agree": 3, "disagree": 0}, "mean_difference": -0.0133, "mean_absolute_difference_as_percent_of_the_mean_size": 5.4, "mean_absolute_difference_in_changes_between_members_as_percent_of_their_mean_size": 12.2}, "RPBE against rev-vdW-DF2": {"on_each_member's_sign": {"agree": 3, "disagree": 0}, "on_each_pair's_order": {"agree": 3, "disagree": 0}, "mean_difference": -0.00333, "mean_absolute_difference_as_percent_of_the_mean_size": 9.8, "mean_absolute_difference_in_changes_between_members_as_percent_of_their_mean_size": 22.0}}}]}